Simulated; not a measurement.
{"formula": "Y6Bi5Se", "space_group": "C2/m", "property": "Bader charges", "method": {"name": "r²SCAN+rVV10, with Bader's analysis of the density", "program": "our DFT code", "known_error": "In our tests on over 100 crystals, our DFT code's and VASP's mean charges of an element differed by 0.01 e in the median, and by about 0.3 e at most, in perchlorates, where our DFT code's match a calculation with all the electrons."}, "notes": ["A Bader charge is not an oxidation state: in a salt it's usually smaller, and in an alloy it also counts how the atoms share the space.", "Our own script averages the atoms' charges, and gives any maximum of the density on a bond between two like atoms of a non-metal or metalloid to those atoms.", "Electrons between the atoms, as in an electride, count as an atom's unless the density has a maximum there.", "The values leave out spin–orbit coupling."], "values": {"mean_charges_e": {"Y": 1.71, "Bi": -1.74, "Se": -1.54}, "mean_basin_volumes_Å3": {"Y": 17.3, "Bi": 43.9, "Se": 35.7}}, "structure": {"cell": {"a": 7.605, "b": 13.168, "c": 7.603, "beta": 109.45}, "sites": [["Y", "4i", 0.2574, 0, 0.7498], ["Y", "8j", 0.2441, 0.3372, 0.7447], ["Bi", "2a", 0, 0, 0], ["Bi", "4g", 0, 0.3301, 0], ["Bi", "4h", 0, 0.166, 0.5], ["Se", "2d", 0, 0.5, 0.5]], "relaxed_in": "r²SCAN+rVV10", "starting_structure": "a calculated one from the Alexandria database"}, "ground_state": {"method": "r²SCAN+rVV10", "program": "our DFT code", "energy_above_hull_meV_per_atom": 5, "magnetic_order": "none"}, "run_times": {"this_property": ["Our DFT code, r²SCAN+rVV10 single point with Bader charges (12 atoms, 256 k-points): 23 s on 16 vCPUs (AMD EPYC)."]}}